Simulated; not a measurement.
{"formula": "Ag2VO(P2O7)", "space_group": "P2_1/c", "property": "magnetic ground state among collinear orders", "method": {"name": "r²SCAN+U (U = 1 eV on V)", "program": "dft", "known_error": "On oxides and halides with a U in our tests, it told rightly whether a magnet has a net moment or is an antiferromagnet in 158 of 184, missed measured ordered moments by 0.3 μB on average, and gave an order to 10 of 11 that really have none. Its competing phases and elements may have used one too. Put on one zero, their energies agreed within 0.13 meV per atom in nine of ten, but about one magnetic run in fifty ended in another state."}, "notes": ["The moments are spins alone, and a site's is that within a sphere whose radius is about 0.4 of its atom's shortest bond.", "A label such as O7 counts that element's sites, in the structure's order.", "A U can give moments to a compound with one d electron that really has none, as it does the metal SrVO₃, and VO₂, whose ions really pair."], "caution": "Some of these results are doubtful; see the notes after them.", "structure": {"cell": {"a": 7.669, "b": 13.746, "c": 6.278, "beta": 99.32}, "sites": [["Ag", "4e", 0.0323, 0.1448, 0.4246], ["Ag", "4e", 0.45, 0.2096, 0.3507], ["V", "4e", 0.2752, 0.5776, 0.7341], ["P", "4e", 0.1381, 0.1265, 0.965], ["P", "4e", 0.328, 0.5209, 0.2509], ["O", "4e", 0.0366, 0.6405, 0.6873], ["O", "4e", 0.1307, 0.0531, 0.1436], ["O", "4e", 0.2157, 0.2235, 0.0487], ["O", "4e", 0.2175, 0.5415, 0.0301], ["O", "4e", 0.2781, 0.5911, 0.4179], ["O", "4e", 0.2766, 0.0866, 0.8161], ["O", "4e", 0.3954, 0.6728, 0.8174], ["O", "4e", 0.4759, 0.0195, 0.2589]], "relaxed_in": "r²SCAN+U (U = 1 eV on V)", "starting_structure": "a measured one from the Crystallography Open Database"}, "values": {"magnetic_order": "ferrimagnetic", "kind_of_order_is_decided_in_this_method": false, "net_moment_μB_per_formula_unit": 0.5, "magnetisation_T": 0.036, "site_moments_μB": {"V": [0.76, -0.76], "O7": [0.12, -0.12]}, "list_of_orders": [{"order": "spins opposed in none of the V–V pairs at 4.88 Å, none at 5.19 Å, all at 5.32 Å and half at 5.69 Å", "energy_meV_per_magnetic_atom": -1.3}, {"order": "spins opposed in none of the V–V pairs at 4.88 Å, all at 5.19 Å, all at 5.32 Å and half at 5.69 Å", "energy_meV_per_magnetic_atom": -1.3}, {"order": "spins opposed in all of the V–V pairs at 4.88 Å, none at 5.19 Å, all at 5.32 Å and all at 5.69 Å", "energy_meV_per_magnetic_atom": -1.2}, {"order": "spins opposed in all of the V–V pairs at 4.88 Å, all at 5.19 Å, all at 5.32 Å and all at 5.69 Å", "energy_meV_per_magnetic_atom": -1.1}, {"order": "the ground state's order (spins opposed in half of the V–V pairs at 4.88 Å, half at 5.19 Å, half at 5.32 Å and half at 5.69 Å)", "energy_meV_per_magnetic_atom": -0.6}, {"order": "parallel spins", "energy_meV_per_magnetic_atom": 0}]}, "ground_state": {"method": "r²SCAN+U", "program": "dft", "energy_above_hull_meV_per_atom": 0}, "notes_on_the_results": {"notes": ["By their coarse meshes of k-points, the list's energies can be several meV off.", "The magnetic order is undecided, since the lowest states are too close to rank with confidence. One of them has opposed spins and no net moment, and the values are for another. Spins are opposed in half of the V–V pairs at 4.88 Å and in half at 5.19 Å.", "No state is clearly lower than this one, of those found from 14 collinear starts. The list's distances and energies, per V, are from rougher runs with fewer k-points, on the structure relaxed from parallel spins. With the full k-points, and relaxed only where that promised a gain, this state lies 0.6 meV per V below parallel spins. Relaxing this order promised next to no gain, so its structure is the one to which the parallel start relaxed. The gap depends on the order: in r²SCAN+U and on the same k-points, another state, with opposed spins and no net moment, has a gap that is 0.18 eV wider. The list leaves out further states, from −0.9 up.", "The electrons with a U may settle in several states, and this is the lowest that a search found in this cell."]}}